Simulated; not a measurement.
{"formula": "Y4IrAu3", "space_group": "P4/mmm", "property": "electric field gradients and quadrupole couplings", "method": {"name": "r²SCAN", "program": "dft", "known_error": "In our tests on 74 crystals, 83 quadrupole couplings of various elements lay typically 10% from the measured ones, and within 25% four times in five, though small ones can be far off."}, "notes": ["Spin–orbit coupling is left out, which can move the gradients at and beside Ir and Au. In our tests it moved some heavy elements' by next to nothing, and Bi's in Bi₂Se₃ by over half."], "caution": "Some of these results are doubtful; see the notes after them.", "values": {"sites": null}, "structure": {"cell": {"a": 3.524, "c": 14.332}, "sites": [["Y", "2g", 0, 0, 0.1153], ["Y", "2g", 0, 0, 0.3721], ["Ir", "1c", 0.5, 0.5, 0], ["Au", "1d", 0.5, 0.5, 0.5], ["Au", "2h", 0.5, 0.5, 0.2467]], "relaxed_in": "r²SCAN", "starting_structure": "a calculated one from the Alexandria database"}, "ground_state": {"method": "r²SCAN", "program": "dft", "energy_above_hull_meV_per_atom": 34, "magnetic_order": "none"}, "notes_on_the_results": {"notes": ["The gradients are for atoms at rest. Vzz is the tensor's principal value of largest size, in 10²¹ V/m², and η its asymmetry. C_Q is the size of eQVzz/h, for ¹⁹⁷Au, which has spin 3/2 and Q = +547 mb (Stone, IAEA, INDC(NDS)-0833, 2021). A site's number counts its element's sites in the structure's order. None is given as a value, since a gradient at Au didn't settle.", "The gradient at Au1 didn't settle, since its Vzz of about −0.14 changes by 0.16 on a coarser mesh of k-points.", "The gradient at Au2 didn't settle, since its Vzz of about −0.36 changes by 0.26 on a coarser mesh of k-points.", "Vzz at other sites: Y1 +0.58, Y2 −1.23, Ir +0.91. Vzz at Ir is unsure, since it changes much with the k-points.", "At another element's site that isn't called unsure, a coarser mesh of k-points may change the gradient by up to a quarter, or by 0.04 × 10²¹ V/m² where it is small."]}, "run_times": {"this_property": ["r²SCAN single point with electric field gradients (8 atoms, 2,312 k-points, 800 eV cutoff): 39 s on 16 vCPUs (AMD EPYC).", "r²SCAN single point with electric field gradients (8 atoms, 972 k-points, 800 eV cutoff): 1.9 min on 4 vCPUs (AMD EPYC).", "Together these used 18 vCPU-minutes."]}}